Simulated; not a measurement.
{"formula": "Cu2HfGa", "space_group": "P6_3/mmc", "property": "relaxed structure and formation energy", "method": {"name": "r²SCAN", "program": "dft", "known_error": "On alloys and other crystals with few anions or none in our tests, it missed measured formation enthalpies by 0.05 eV per atom and volumes by 1.5% on average. Its competing phases and elements may have used any of our builds. Put on one zero, their energies agreed within 0.13 meV per atom in nine of ten, but about one magnetic run in fifty ended in another state."}, "notes": ["A learned potential took the relaxation's first steps, and DFT finished it. No distortion of lower symmetry was looked for, except any that an order of spins or orbitals brings, so the crystal may be unstable against one.", "The values with spin–orbit coupling rest on a further run, with no atom moved. All the others leave it out.", "The hull is built from a list of measured and predicted phases of these elements, in the same method. Most of those were relaxed by a learned potential and then loosely by DFT, which in a few left the potential's cell as it was.", "In our tests the cohesive energies of 22 transition metals missed by 0.4 eV per atom on average, and a compound carries its elements' errors in proportion.", "The states at the Fermi level are averaged over about 0.1 eV.", "The formation energy is relative to fcc Cu, hcp Hf and α-Ga."], "caution": "Some of these results are doubtful; see the notes after them.", "values": {"formation_energy_eV_per_atom": -0.324, "energy_above_hull_meV_per_atom": 26, "cohesive_energy_eV_per_atom": 4.57, "band_gap_eV": 0.0, "states_at_fermi_level_per_eV_per_atom": 0.37, "unenhanced_sommerfeld_coefficient_mJ_per_K2_per_mol_of_atoms": 0.88, "density_g_per_cm3": 10.5, "volume_Å3_per_atom": 14.83, "magnetic_order": "none", "formation_energy_with_spin_orbit_eV_per_atom": -0.323, "band_gap_with_spin_orbit_eV": 0.0, "states_at_fermi_level_with_spin_orbit_per_eV_per_atom": 0.38, "dimensions_of_bonding": 3, "is_polar": false, "nearest_neighbours_Å": {"Cu–Ga": 2.5, "Cu–Hf": 2.71}, "neighbours": {"Cu": "3 Ga at 2.50 Å, 4 Cu (1 at 2.53 and 3 at 2.80 Å) and 4 Hf (3 at 2.71 and 1 at 2.72 Å)", "Hf": "8 Cu (6 at 2.71 and 2 at 2.72 Å) and 6 Ga at 3.11 Å", "Ga": "6 Cu at 2.50 Å and 6 Hf at 3.11 Å"}, "shortest_distances_of_other_pairs_Å": {"Ga–Ga": 3.98}, "lowest_mixture_of_other_formulas": [{"formula": "HfCuGa", "space_group": "P6_3mc", "share_of_atoms": 0.75, "formation_energy_eV_per_atom": -0.467, "structure_is_from": "Alexandria"}, {"formula": "Cu", "share_of_atoms": 0.25}], "energy_above_that_mixture_meV_per_atom": 26}, "structure": {"cell": {"a": 4.146, "c": 7.97}, "sites": [["Cu", "4f", "1/3", "2/3", 0.591], ["Hf", "2c", "1/3", "2/3", 0.25], ["Ga", "2a", 0, 0, 0]], "relaxed_in": "r²SCAN", "before_relaxation": {"source": "a calculated one from the Alexandria database", "space_group": "P6_3/mmc", "cell": {"a": 4.189, "c": 8.026}, "sites": [["Cu", "4f", "1/3", "2/3", 0.5918], ["Hf", "2c", "1/3", "2/3", 0.25], ["Ga", "2a", 0, 0, 0]]}}, "notes_on_the_results": {"notes": ["Learned potentials relaxed some other structures of this formula and put them higher, and DFT didn't calculate them, so one may still be lower. The nearest is in space group Fm-3m, and is estimated to lie about 50 meV per atom higher.", "The relaxed crystal is itself among the listed phases, one from Alexandria.", "No lower state came from starting with parallel or opposed spins."]}, "run_times": {"relaxation_and_ground_state": ["The learned potential PET-MAD, first guess at the structure, which DFT may not use (8 atoms): 12 s on 4 vCPUs (AMD EPYC).", "r²SCAN single point, 9 runs: from 5 s (8 atoms, 405 k-points, light settings) to 32 s (8 atoms, 405 k-points, spin-polarised, light settings) on 4 vCPUs, summing to 2.3 min.", "r²SCAN single point (8 atoms, 1,008 k-points): 3 s on one H100 GPU.", "r²SCAN single point, 2 runs (16 atoms, 250 k-points, spin-polarised, light settings): 14 to 20 s each on 16 vCPUs.", "r²SCAN relaxation, 2 runs (8 atoms): 10 s (405 k-points, 5 steps) and 21 s (1,008 k-points, 4 steps) on 4 vCPUs (Intel Xeon 6975P-C).", "r²SCAN single point with band energies (8 atoms, 500 k-points, bands at 168 k-points): 14 s on 4 vCPUs (Intel Xeon 6975P-C).", "r²SCAN single point with density of states (8 atoms, 196 k-points, 1,568-point k-mesh for the density of states): 12 s on 4 vCPUs (Intel Xeon 6975P-C).", "r²SCAN+SOC single point with density of states (8 atoms, 196 k-points, 1,568-point k-mesh for the density of states): 47 s on 4 vCPUs (Intel Xeon 6975P-C).", "Together these used 26 vCPU-minutes and 3 s of an H100."]}}